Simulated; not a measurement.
{"material": "RuAl(110) on CaF₂(110) (fluorite structure)", "family": "metal films on oxides and halides", "design": {"metal": "RuAl(110)", "substrate": "CaF2(110)"}, "interface": "RuAl(110) on CaF₂(110) (fluorite structure)", "metal_structure": "caesium chloride", "model": "A clean film on a clean face, at 0 K. It is strained to a common cell with at least six of its atoms to a layer, and never to a smaller one or a multiple of that, even where the two lattices match, so it usually meets the face at many different sites. The work of adhesion is the work to part them, or twice the metal's surface energy if that is less. The contact angle follows from it by the Young–Dupré equation.", "method": "r²SCAN+rVV10 with PAW at 450 eV, in the DFT code. The learned potential PET-MAD searched for the face's reconstruction and the film's placing, and DFT relaxed the lowest that it found, with the ceramic's lower half held and the film's outer layers rigid. There is no dipole correction. Each material's crystal and surface energy, and an insulator's band edges, were calculated once beforehand, and aren't among this design's timed runs.", "check_against_measurements": {"summary": "The work of adhesion was compared with published wetting, mostly read at second hand (Harding 1970, Ogino 1973, Li 1992, Gladkikh 2015, and others). Nearly all is of liquid drops, whose works were divided by 0.78, the median ratio of the liquids' measured tensions to the calculated surface energies. On 46 pairs, changes were 0.73 J/m² off, against 0.84 for predicting none, but changes of substrate alone were no better than predicting none, and Fe, Co and Ni on silica came out about 1 J/m² too low. So the least change is supported only for a change of metal. A single contact angle, fitted to all pairs, does better, at 0.60. Pairs that reacted in the laboratory were left out, though some are allowed here, such as Ti on MgO. The angle was not scored, and the height and the barrier are unchecked. Three pairs that were found later, on Y₂O₃ and BaTiO₃, were missed by 0.4 to 0.6 J/m², and leave those figures nearly as they are. Only 16 of the listed crystals were compared, so the rest are unchecked, as are films of Sb, Bi and compounds.", "properties": {"work of adhesion": {"bar": "missed, with an error in a change of 0.73 J/m² where at most 0.45 was allowed, and 73% of signs right where 80% were needed", "least_change_taken_as_resolved": "0.8 J/m²"}}, "failed": {"a work of adhesion's change between two substrates": "an error in a change of 0.68 J/m², against a bar of 0.45 and 0.60 for predicting no change"}}, "known_limit": "The work to part is the strained film's, while the metal's surface energy is the unstrained one. The contact angle, the cap on the work of adhesion and any interface energy therefore mix the two, and may be biased where the strain changes the film's area by over 5%, as it does in this cell. The size of that bias wasn't calculated.", "warnings": ["The film is perfectly ordered, and none of its elements is let gather at a face. Its contact angle is only formal."], "work_of_adhesion_J_per_m2": 0.6, "work_to_part_J_per_m2": 0.6, "work_to_part_before_sides_relax_J_per_m2": 0.91, "work_to_part_by_PET_MAD_J_per_m2": 0.53, "contact_angle_degrees": 141, "metal_surface_energy_J_per_m2": 2.7, "ceramic_surface_energy_mean_of_both_faces_J_per_m2": 0.86, "first_layer_above_highest_ceramic_atom_angstrom": 2.1, "first_layer_to_nearest_ceramic_atom": {"Al–F": {"least_angstrom": 1.9, "mean_angstrom": 2.84}, "Al–Ca": {"least_angstrom": 3.18, "mean_angstrom": 3.38}, "Ru–F": {"least_angstrom": 2.69, "mean_angstrom": 2.97}, "Ru–Ca": {"least_angstrom": 2.91, "mean_angstrom": 3.31}}, "in_the_top_angstrom_of_a_cell_of_the_bare_face": "2 F and 1 Ca", "area_angstrom2": 41.5, "film_principal_strains": [0.0504, 0.0504], "angle_as_laid_between_film_shortest_in_plane_bond_and_face_shortest_repeat_degrees": 19.5, "k_mesh": [5, 3, 1], "electron_barrier_with_HSE06_edges_eV": 3.6, "ceramic_HSE06_gap_on_its_mesh_eV": 9.53, "barrier_range_over_the_middle_atoms_eV": 0.48, "barrier_definition": "The bulk's HSE06 conduction edge, lined up on the electrostatic potential at the slab's middle atoms, less the slab's r²SCAN+rVV10 Fermi level. The range is the span of those atoms' line-ups. That span is between single sites of a thin, relaxed slab, and isn't the mean's error. In 173 test designs the innermost atoms alone moved the mean by at most about 0.25 eV.", "bulk_HSE06_and_r2SCAN_edges_seconds_on_16_CPUs": 4, "crystals": ["RuAl is indexed in Pm-3m, with a = 2.977 Å, as DFT relaxed it. It started from the Crystallography Open Database's entry 1527371, which PET-MAD relaxed first."], "structure_relaxed_by_PET_MAD": {"cell_angstrom": [[0.0, 5.416, 0.0], [-7.66, 0.0, 0.0], [0.0, 0.0, 27.502]], "elements": ["F", "F", "F", "F", "Ca", "Ca", "F", "F", "F", "F", "Ca", "Ca", "F", "F", "F", "F", "Ca", "Ca", "F", "F", "F", "F", "Ca", "Ca", "F", "F", "F", "F", "Ca", "Ca", "Al", "Al", "Al", "Ru", "Ru", "Ru", "Al", "Al", "Al", "Ru", "Ru", "Ru", "Al", "Al", "Al", "Ru", "Ru", "Ru", "Al", "Al", "Al", "Ru", "Ru", "Ru"], "positions_angstrom": [[-1.915, 4.127, 5.501], [-5.745, 4.127, 5.501], [-1.915, 1.294, 5.5], [-5.745, 1.294, 5.5], [-3.83, 0.002, 5.657], [-0.0, 0.002, 5.657], [-3.83, 1.362, 7.443], [-0.0, 1.362, 7.443], [-3.83, 4.058, 7.443], [-0.0, 4.058, 7.443], [-1.915, 2.71, 7.361], [-5.745, 2.71, 7.361], [-1.915, 4.062, 9.341], [-5.745, 4.062, 9.341], [-1.915, 1.354, 9.341], [-5.745, 1.354, 9.341], [-3.83, 0.0, 9.342], [0.0, 0.0, 9.342], [-3.826, 1.411, 11.22], [0.008, 1.382, 11.264], [-3.926, 4.101, 11.342], [0.093, 4.088, 11.42], [-1.911, 2.755, 11.302], [-5.746, 2.67, 11.201], [-2.0, 4.105, 13.289], [-5.595, 4.265, 13.878], [-1.916, 1.364, 13.131], [-5.708, 1.429, 13.227], [-3.784, 0.127, 13.083], [-0.04, 0.108, 13.187], [-5.276, 4.33, 15.737], [-2.723, 6.302, 15.951], [-7.829, 7.989, 15.959], [-5.3, 7.048, 15.804], [-2.589, 3.612, 15.778], [-7.867, 5.336, 16.038], [-6.496, 6.257, 17.887], [-3.995, 8.049, 17.785], [-9.165, 4.395, 17.907], [-4.024, 5.31, 17.859], [-9.119, 7.14, 17.926], [-6.524, 3.536, 17.857], [-5.281, 4.424, 19.897], [-2.728, 6.229, 19.897], [-7.834, 8.035, 19.897], [-5.281, 7.132, 19.897], [-2.728, 3.521, 19.897], [-7.834, 5.327, 19.897], [-6.557, 6.229, 22.002], [-4.004, 8.035, 22.002], [-9.111, 4.424, 22.002], [-4.004, 5.327, 22.002], [-9.11, 7.132, 22.002], [-6.557, 3.521, 22.002]]}, "structure_relaxed_by_DFT": {"cell_angstrom": [[0.0, 5.416, 0.0], [-7.66, 0.0, 0.0], [0.0, 0.0, 27.502]], "elements": ["F", "F", "F", "F", "Ca", "Ca", "F", "F", "F", "F", "Ca", "Ca", "F", "F", "F", "F", "Ca", "Ca", "F", "F", "F", "F", "Ca", "Ca", "F", "F", "F", "F", "Ca", "Ca", "Al", "Al", "Al", "Ru", "Ru", "Ru", "Al", "Al", "Al", "Ru", "Ru", "Ru", "Al", "Al", "Al", "Ru", "Ru", "Ru", "Al", "Al", "Al", "Ru", "Ru", "Ru"], "positions_angstrom": [[-1.915, 4.127, 5.501], [-5.745, 4.127, 5.501], [-1.915, 1.294, 5.5], [-5.745, 1.294, 5.5], [-3.83, 0.002, 5.657], [-0.0, 0.002, 5.657], [-3.83, 1.362, 7.443], [-0.0, 1.362, 7.443], [-3.83, 4.058, 7.443], [-0.0, 4.058, 7.443], [-1.915, 2.71, 7.361], [-5.745, 2.71, 7.361], [-1.915, 4.062, 9.341], [-5.745, 4.062, 9.341], [-1.915, 1.354, 9.341], [-5.745, 1.354, 9.341], [-3.83, 0.0, 9.342], [0.0, 0.0, 9.342], [-3.818, 1.414, 11.178], [0.02, 1.383, 11.22], [-3.921, 4.103, 11.282], [0.116, 4.099, 11.36], [-1.893, 2.752, 11.289], [-5.736, 2.676, 11.246], [-1.958, 4.137, 13.135], [-5.565, 4.211, 13.771], [-1.891, 1.358, 13.042], [-5.704, 1.373, 13.147], [-3.753, 0.112, 13.034], [-0.03, 0.09, 13.174], [-5.283, 4.249, 15.654], [-2.775, 6.348, 15.952], [-7.843, 7.924, 15.932], [-5.311, 6.997, 15.803], [-2.623, 3.658, 15.807], [-7.894, 5.27, 16.064], [-6.516, 6.266, 17.915], [-4.027, 8.05, 17.815], [-9.211, 4.391, 17.955], [-4.056, 5.304, 17.849], [-9.134, 7.127, 17.907], [-6.56, 3.547, 17.821], [-5.305, 4.422, 19.899], [-2.752, 6.227, 19.899], [-7.858, 8.033, 19.899], [-5.305, 7.13, 19.899], [-2.752, 3.519, 19.899], [-7.858, 5.325, 19.899], [-6.582, 6.227, 22.004], [-4.029, 8.033, 22.004], [-9.135, 4.422, 22.004], [-4.029, 5.325, 22.004], [-9.135, 7.13, 22.004], [-6.582, 3.519, 22.004]]}, "notes_on_the_results": {"warnings": ["The ceramic's highest atom, from which the height is taken, is one F that stands 0.59 Å higher than the top of the bare face. It needn't have risen alone."]}, "run_times": ["search of a film's placings with PET-MAD (54 atoms): 39 s on 16 vCPUs (AMD EPYC).", "r²SCAN+rVV10 relaxation of a slab, 5 runs (24 to 54 atoms): 17 to 138 s each on 16 vCPUs (AMD EPYC).", "r²SCAN+rVV10 levels of a slab (54 atoms): 33 s on 16 vCPUs (Intel Xeon)."]}